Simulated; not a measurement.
{"formula": "V2CoNi", "space_group": "P4/mmm", "property": "magnetic moments under pressure", "method": {"name": "r²SCAN, from cells of slightly less and more volume with the shape and atoms relaxed, at 0 K", "program": "dft", "known_error": "In our tests of r²SCAN on three strongly magnetic metals, the net moment's fall with pressure was within 12% of the measured one in two of them, but three times too small in YFe₂, and in 29 crystals whose d ln m/d ln V was 1 or more, another meta-GGA found no magnetic order in half, and typically differed by a factor of two in the rest."}, "notes": ["The remaining notes are on the crystal's structure and ground state.", "r²SCAN puts the magnetic metals Cr, Fe and Co too low in energy beside many of their compounds, so one that has been made can seem unstable, most of all where that element is among its competing phases.", "r²SCAN can give a metal moments that are too large, or that the real one lacks, and can choose the wrong order."], "structure": {"cell": {"a": 3.6, "c": 3.58}, "sites": [["V", "2e", 0, 0.5, 0.5], ["Co", "1a", 0, 0, 0], ["Ni", "1c", 0.5, 0.5, 0]], "relaxed_in": "r²SCAN", "starting_structure": "a calculated one from the Alexandria database"}, "values": {"log_moment_slope_with_log_volume": 3.85, "hydrostatic_bulk_modulus_GPa": 211}, "ground_state": {"method": "r²SCAN", "program": "dft", "energy_above_hull_meV_per_atom": 63, "magnetic_order": "antiferromagnetic"}, "notes_on_the_results": {"notes": ["With 2% less and more volume (steps of 0.02 in ln V), and the shape and atoms relaxed, in the same magnetic order, the pressure changes by +4.42 and −4.03 GPa, which is a bulk modulus of 211 GPa. Each 1% of volume changes a by 0.37% and c by 0.26%.", "The integral of the spin density's size, which is 0.38 μB per atom, changes by −7.75% when squeezed and by +7.64% when stretched, so d ln m/d ln V is 3.85."]}, "run_times": {"this_property": ["r²SCAN relaxation in a fixed cell, 7 runs (8 atoms, 968 k-points, spin-polarised, 1 step): 10 to 22 s each on 16 vCPUs, summing to 96 s."]}}